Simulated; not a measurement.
{"film": "CoSi2", "face": "CoSi₂(110)", "precursor": "Co(CH2CHCH2)(CO)3", "co_reactants": ["SiH4"], "about": "A calculated cycle of thermal atomic layer deposition (ALD), in growth on one face of the film itself, so it says nothing of nucleation on another material. Its values are calculated, and use a measurement only where they say so. The precursor and the process may never have been tried, and volatility wasn't calculated. * marks an adsorbed species, (g) a gas and (s) a solid. Formulas show which atoms are joined, and no multiple bonds.", "caveat": "In rev-vdW-DF2's tests of this slab with Cl, CO and an adatom, a finer k-mesh than the energies' moved an energy of adsorption by up to 0.03 eV (1.8%), a wider cell (where the site was the same) by 0.02 eV (1.3%), and more held layers by 0.03 eV (1.8%), where the percentages are of those energies' mean size.", "series": ["Thermal ALD on CoSi₂(110) with SiH4, in which the metal's precursor changes", "Thermal ALD on CoSi₂(110) from Co(CH2CHCH2)(CO)3, in which the co-reactant changes", "Thermal ALD from Co(CH2CHCH2)(CO)3 and SiH4, in which the film or its face changes"], "conditions": "Co(CH2CHCH2)(CO)3 at 10 Pa for 2 s, then SiH4 at 100 Pa for 10 s, each followed by 5 s in vacuum.", "method": {"slab": "The slab was cut from the crystal at rev-vdW-DF2's lattice (a = 5.349 Å), and is 7.6 Å thick, with its lowest 60% of atoms held and Co and Si outermost. In rev-vdW-DF2 its surface energy is 16% above that of the lowest face that was tried, (111), at chemical potentials midway between those of the film's equilibria with its two neighbouring solids.", "dft": "Plane-wave PAW DFT in our DFT code. Each adsorbed fragment and each step was calculated alone on a slab about 11 to 14 Å wide. Learned potentials proposed poses and paths, and rev-vdW-DF2 gave the structures and the adsorbates' harmonic vibrations. r²SCAN+rVV10, optB88-vdW and RPBE are single points on those. optB88-vdW is close kin to rev-vdW-DF2, so their agreement shows little. RPBE has no dispersion, and can leave a molecule unbound on those structures, which acts as a false barrier to its landing, so its kinetics means little for bulky precursors.", "network": "The steps were listed by rule: the loss of each ligand, the scissions of small fragments, chosen transfers of H and of ligands, and the ways to volatile products. A step outside that list may be faster. A metal complex or silane that any of our cycles doses is taken only in the pose in which it lands, even where a step makes it on the face. Some have a form that is lower by 0.2 to about 2 eV, so such a step can be far too slow. A larger ligand breaks down only by the one or two routes that a rough search with the learned potential PET-MAD found easiest, and takes H in one order. That choice matters: for one Ru precursor, adding other cycles' carbon fragments cut the growth 7 to 600 times, and the precursor's own deposition thousands of times.", "rates": "Harmonic transition-state theory, on the adsorbates' own modes less a saddle's lowest, with those under 50 cm⁻¹ raised to that, and ideal gases with their full entropy. There's no tunnelling, and equivalent paths count once. Diffusion and a molecule's landing in its adsorbed state are assumed to have no barrier. An atom joins or leaves a solid, with no barrier, as a bare adatom. On a flat face a lone one usually lies well above the solid, so the last ligand may leave more easily at a real step or island. A metal atom can also do so with one of the face's O, as at a kink, and in a further run with one halogen. Either can give etching, which may or may not be real. Where DFT's layers of a compound film's own elements, or of Al or Zn, gather into islands, atoms also pass straight between those and the solids, which can speed etching as well as growth, though a step's values are a lone adatom's. Other atoms first have to leave theirs.", "simulation": "Our own mean-field rate equations, with 15 sites a nm² and nothing fitted to measurements, ran from the clean face for up to 100 cycles. Residues can go on building up for thousands, so even a growth that isn't marked as still changing may later fall, or stop. By-products never return, one with a metal, Si or B but no C or H leaves no faster than its vapour pressure in that functional allows (where it isn't also a reactant, and the calculated solids and 100 Pa of O2 can make it up; RPBE's is often many powers of ten above the others', and can give false etching), and the face keeps its structure. In a cycle, residues stay on top and block the face, and a solid that their chemical potentials favour is only noted. The precursor was also run by itself, on the steps that all its cycles on this face share, and once more with its metal's carbides, nitrides, oxides and phosphides free to grow and one atomic layer of the film within reach. Any carbon of its own can also become graphite, with no barrier, in a third such run, and in no other. In those three its own O, and its N except on a nitride, are crowded as its other fragments are. No other solid has a surface of its own, so the model can miss the growth of an oxide that ends a real window. The cycles ended sooner only where they repeated exactly, or were very slow to integrate. Any others are marked as still changing if their deposit varied by over 5% plus 0.005 atoms a nm² in the last 30, unless they swing. A swing's mean can depend on the time steps. The metal and each calculated compound of the film's two elements can grow, with no barrier to nucleation or to mixing, though a bare metal atom reaches a compound only through its pure solid, and one atomic layer of the earlier film can react in each cycle, or in the whole of a reactant's run by itself. Many windows rest on that depth. Si or B that nothing takes up stays adsorbed, so its dose limits itself by assumption. Bare foreign adatoms that are under 1e-20 a site name no solid, unless the face also holds islands of them, or bare carbon chains.", "crowding": "A fragment's binding weakens as in DFT's layers of it, or of one with the same two or more atoms other than H, and steeply beyond the densest, which a small cell can make too sharp for a large ligand. Any other, and NH3, is raised by the layer's spreading pressure times its van der Waals footprint, and if it's volatile by at most its binding. Any attraction in DFT's layers is left out, unless single atoms gather into islands. A gas with a calculated vapour pressure counts as volatile above 1e-4 Pa, a sharp switch that can itself start or stop the growth. Only this cycle's own layers lend their curves, so another cycle on this face may crowd the same fragment differently. A molecule that may lie on top of the layer takes almost no room, so one that evaporates slowly can pile up past a layer. A metal complex's saddle is raised as its reactants are, and any other by the mean of its two sides. There are no hydrogen bonds between unlike species, so NH3 and H2O are hindered too much. In 5678 of our rev-vdW-DF2 calculations of a fragment or a saddle in a layer of another, made after this rule was chosen, the mean rise was 0.52 eV, and 0.80 eV by this rule, whose mean error was 0.50 eV (77% of the rises' mean size). 40% of those layers were of O, CO, Cl or F, and 75% on pure metals. A full layer can jam, since a step's products need their whole size in it, which can give a false lack of growth. Growth can be very sensitive to those sizes: making one residue 7% smaller cut one cycle's a hundredfold, and giving fragments that differ only in H their own sizes, in place of one, moved some onsets by over 200 K, in several functionals alike. The model also assumes that H crowds only H, that bare metal atoms crowd only each other, that a co-reactant's own O, N, halogen, Si, B, Al or Zn species crowd only each other (but for O beside a halide or oxide precursor), and that all the rest crowd each other. In DFT's layers those groups do crowd each other. The assumption stands in for a real layer's defects and for reactions on top of it, so the groups' amounts can add up to more than a real face holds. One further run has a single group. Where a layer was calculated in two cells, and its lone fragment binds more strongly in the wider one than in the narrower, that gain is left out, as is any smaller repulsion."}, "checks_against_measurements": ["This model missed our pass mark against published processes (70% of each outcome right, and temperatures within 50 K, better than guessing their median and 75% in order). So did an earlier version, whose cases guided its changes. It ran at its own doses, on flat faces, and is fitted to no case, but wasn't built blind to any. Growth counted, self-limited or not, at any temperature that the paper tried, unless one foreign solid stayed favoured. The figures are rev-vdW-DF2's. Its new cases are too few for a pass. Of 6 processes that grew the metal, it grew it in 3, but all of those are just old cases with one more dose. In 6 that grew an oxide or a nitride, it grew no metal, but nothing else either. For 7 precursors, its temperatures of decomposition were a mean 219 K from the published ones (42% of the absolute temperature; +162 K with its sign), or 120 K (23%; +40 K) if their carbon can become graphite, against 85 K for guessing their median. Many of the published ones are only upper bounds, and one is disputed. On the old cases, which are no test of the changes, it grew the metal in 19 of the 24 that did (RPBE in 4, and rev-vdW-DF2 in 2 if every adsorbate crowds every other), and wrongly in 3 of the 11 that didn't. It was off by 78 K (16%; +58 K) in 18 lowest reported temperatures of growth, against 47 K for guessing, and by 267 K (50%; +255 K) in 8 of decomposition, or 126 K (24%; +37 K) with graphite, against 86 K. Temperatures outside 50 to 650 °C count as those ends, and without graphite 9 of the 15 precursors didn't decompose below 650 °C. Most of the processes that grew the metal burn the ligands of Ru, Rh or Ir, and none confirms the model's growth from a chloride, or of a silicide or an aluminide.", "The model also missed our pass mark on published processes for Co, Cu, Ni, Pt, W and four nitrides, with no silicide or aluminide among them. They were listed beforehand, but the model was then changed after runs on closely related cycles, and a few weren't calculated. In rev-vdW-DF2 it grew the metal in 13 of 15 that did (7 if every adsorbate crowds every other, and 4 in RPBE), though two of those were only a Cu precursor's own decomposition. The count stayed at 13 until more of nitrogen's steps were added, which made it 14, but that came after these results had been seen, so the gain is no test. It grew the metal in just 2 of 12 more that had been set aside as poorer tests. It grew a conducting nitride in 2 of 10 that did, and only from 450 °C. Of 28 that gave an oxide, another nitride or nothing, it wrongly grew the conductor in 11 (4 with that crowding), and nothing in 14. With O₂ or O₃ as the only co-reactant, all 12 processes of Co, Cu, Ni and W really gave oxides, but it gave the metal in 7. It was off by a mean 122 K (23% of the absolute temperature; +89 K with its sign) in 11 lowest reported temperatures of growth, most of all on the nitrides, against 79 K for guessing their median. In 11 temperatures of decomposition, many only bounds and none on Cu or Ni, it was off by 264 K (51%; +264 K), or 135 K (26%; +84 K) with graphite, against 66 K. Those figures count as 650 °C the 2 that didn't grow below that, and the 7 that didn't decompose (1 with graphite).", "Against the tabulated enthalpies of 26 whole reactions of 12 precursors (halides, carbonyls and RuO₄), for each molecule of precursor, the mean absolute error was 1.57 eV (47% of the mean size) in rev-vdW-DF2, 1.59 (47%) in r²SCAN+rVV10, 1.94 (57%) in optB88-vdW and 1.76 (52%) in RPBE. Every one was too far uphill in every method, so the methods' spread doesn't show this error. VASP repeated three of them in all but RPBE, and was a further 0.05 to 0.36 eV uphill (2% to 13% of the error). In rev-vdW-DF2, 93 differences between them of over 0.3 eV (5.1 on average) were 15% off, and 95% had the right sign. So rev-vdW-DF2 missed our pass mark (0.5 eV and 15%). For 3 that burn two precursors' ligands, the mean absolute error was 5.53 eV (8.9% of the mean size) in rev-vdW-DF2, 4.46 (7.1%) in r²SCAN+rVV10, 5.67 (9.1%) in optB88-vdW and 4.88 (7.8%) in RPBE. So rev-vdW-DF2 missed our pass mark (the same).", "Against 15 barriers of small molecules on Ru, Rh, Ir and NiAl, derived from measurements (three are those of functionals that match molecular beams, one of them RPBE), the mean absolute error was 0.41 eV (46% of the mean size) in rev-vdW-DF2, 0.50 (55%) in r²SCAN+rVV10, 0.35 (39%) in optB88-vdW and 0.16 (18%) in RPBE. On average rev-vdW-DF2 put the 7 from the gas 0.56 eV (77%) too low, the 5 splittings on the surface 0.29 eV (31%) too low and the 3 recombinations 0.28 eV (22%) too high. In rev-vdW-DF2, 29 differences between them of over 0.2 eV (0.87 on average) were 58% off, and 86% had the right sign. So rev-vdW-DF2 missed our pass mark (0.2 eV and 25%, with differences under 50% off and 85% right in sign). RPBE met it. Trends between faces are barely tested. No measured case had a halogen, a precursor or a large ligand, or was on Mo or a silicide.", "Against 9 binding energies of H, O and small molecules on Ru, Rh and Ir, derived from measurements, the mean absolute error was 0.33 eV (29% of the mean size) in rev-vdW-DF2, 0.49 (43%) in r²SCAN+rVV10, 0.33 (29%) in optB88-vdW and 0.29 (25%) in RPBE. In rev-vdW-DF2, all of them were too strong. RPBE's error is mostly that of NH₃ and two alkanes, which it binds too weakly or not at all. In rev-vdW-DF2, 7 differences between them of over 0.2 eV (0.61 on average) were 25% off, and 100% had the right sign. So rev-vdW-DF2 missed our pass mark (0.2 eV and 25%, with differences under 50% off and 85% right in sign). Trends between faces are barely tested. No measured case had a halogen, a precursor or a large ligand, or was on Mo or a compound."], "this_network": {"fragments": 56, "steps": {"with a saddle": 80, "with no saddle on their lowest proposed path": 2, "with an estimated top": 3, "dropped, since a fragment of theirs falls apart by itself": 1}, "layers": 15}, "how_steps_are_given": "Each functional's list is the reaction energy and the barrier (electronic, in eV), and log10 of the rate constant per second at 200, 300 and 400 °C. All are for the bare face, and count from reactants that lie apart, so crowding changes them. A rate is the constant times each reactant's coverage, and a landing's is for one site at its dose's pressure. The bonds and the prefactor are rev-vdW-DF2's, and the prefactor goes with the electronic barrier at 300 °C. The lists of fastest steps rank only scissions, chosen transfers and desorption, and not additions or most other reverse steps, which may be faster.", "cycle": {"simulation": "rev-vdW-DF2's at 400 °C", "outcome": "no growth of CoSi2, with solid C favoured", "route": "A closed route for one unit of film, which doesn't run at any useful rate. It's pieced together from the commonest steps in any of that simulation's cycles, with a preference for taking up a co-reactant and for ordinary by-products.", "net": {"reaction": "Co(CH2CHCH2)(CO)3(g) + 2 SiH4(g) → CoSi2(s) + CH3CHCH2(g) + 3 CO(g) + 7/2 H2(g)", "electronic energy, and free energy at 200, 300 and 400 °C with each gas at 1 bar, in eV": {"rev-vdW-DF2": [0.24, -2.68, -3.24, -3.81], "r²SCAN+rVV10": [0.33, -2.59, -3.15, -3.72], "optB88-vdW": [0.49, -2.43, -2.99, -3.56], "RPBE": [0.32, -2.6, -3.17, -3.73]}, "agreement": "The functionals agree on the sign at 300 °C, where they differ by up to 0.25 eV, or 8% of its mean size.", "by_other_methods": {"about": "Enthalpy at 298 K, partly from measurement. The gases and the solid's free atoms are in each method, in Gaussians, with rev-vdW-DF2's vibrations. The atoms condense by their elements' measured enthalpies of sublimation (CRC Handbook, 2000), and a compound forms from its elements in rev-vdW-DF2. It has no spin–orbit coupling, whose lowering of a heavy atom would put deposition further downhill. No rate or simulation uses it. Against the tabulated enthalpies of 12 reductions of gaseous halides and oxides by H₂, the mean absolute error was 0.46 eV (20% of the mean size) in ωB97M-V, 0.55 (23%) in ωB97M(2) and 0.35 (15%) in CCSD(T). So ωB97M-V missed our pass mark (0.5 eV and 15%). On the 26 reactions by which the slabs' methods were checked, the mean absolute error was 0.72 eV (21% of the mean size) in ωB97M-V, 0.85 (25%) in ωB97M(2) and 0.32 (9.4%) in CCSD(T). On the 3 that burn ligands, the mean absolute error was 1.68 eV (2.7% of the mean size) in ωB97M-V, 1.68 (2.7%) in ωB97M(2) and 0.32 (2.1%) in CCSD(T) (on the 1 that gave a value). No scored case had Rh or Ir. The double hybrid ωB97M(2) can break down on Ni and Co complexes: it gives 4.0 eV for Ni(CO)4 → Ni + 4 CO, over twice CCSD(T)'s 1.9. No scored case had Co.", "enthalpy_at_25_°C_eV": {"ωB97M-V": -2.15, "ωB97M(2)": 1.55}}}, "doses": [{"dose": "Co(CH2CHCH2)(CO)3", "sum": "Co(CH2CHCH2)(CO)3(g) + CH* + 2 Si* → CoSi2(s) + CH3CHCH2(g) + 3 CO(g) + 1/2 C2*", "steps": [{"step": "Co(CH2CHCH2)(CO)3(g) → Co(CH2CHCH2)(CO)3*", "rev-vdW-DF2": [-0.53, 0.0, 3.8, 3.7, 3.4], "r²SCAN+rVV10": [-0.64, 0.0, 3.8, 3.7, 3.7], "optB88-vdW": [-0.67, 0.0, 3.8, 3.7, 3.7], "RPBE": [0.31, 0.31, -4.2, -3.4, -2.8]}, {"step": "Co(CH2CHCH2)(CO)3* → Co(CO)3* + CH2CHCH2*", "note": "Its top isn't a converged saddle, but is held where a learned potential's was. In DFT further bonds parted beyond its top.", "rev-vdW-DF2": [-2.6, 0.1, 11.2, 11.4, 11.5], "r²SCAN+rVV10": [-3.02, 0.14, 10.8, 11.0, 11.2], "optB88-vdW": [-2.37, 0.09, 11.3, 11.4, 11.6], "RPBE": [-2.06, 0.0, 12.2, 12.2, 12.2], "log10_prefactor": 12.3}, {"step": "Co(CO)3* → Co(CO)2* + CO*", "rev-vdW-DF2": [-0.3, 0.31, 9.8, 10.4, 10.8], "r²SCAN+rVV10": [-0.3, 0.44, 8.4, 9.2, 9.7], "optB88-vdW": [-0.36, 0.28, 10.1, 10.6, 10.9], "RPBE": [-0.39, 0.3, 9.9, 10.4, 10.8], "bonds_at_the_saddle": "Co–C 2.16 Å", "log10_prefactor": 13.1}, {"step": "Co(CO)2* → Co(CO)* + CO*", "note": "Its lowest proposed path had no saddle. Any further barrier is the height of a pose on that path over the lowest one.", "rev-vdW-DF2": [-1.37, 0.12, 12.2, 12.5, 12.7], "r²SCAN+rVV10": [-1.51, 0.19, 11.4, 11.8, 12.1], "optB88-vdW": [-1.23, 0.22, 11.1, 11.6, 11.9], "RPBE": [-1.32, 0.22, 11.1, 11.6, 12.0], "log10_prefactor": 13.5}, {"step": "Co(CO)* → Co* + CO*", "rev-vdW-DF2": [-0.18, 0.56, 6.8, 7.8, 8.5], "r²SCAN+rVV10": [-0.1, 0.66, 5.8, 7.0, 7.8], "optB88-vdW": [-0.23, 0.59, 6.5, 7.6, 8.3], "RPBE": [-0.23, 0.62, 6.2, 7.3, 8.1], "bonds_at_the_saddle": "Co–C 2.11 Å", "log10_prefactor": 12.7}, {"step": "CO* → CO(g)", "times": "3", "rev-vdW-DF2": [1.72, 1.72, -1.8, 1.2, 3.3], "r²SCAN+rVV10": [1.85, 1.85, -3.2, 0.1, 2.4], "optB88-vdW": [1.71, 1.71, -1.7, 1.3, 3.4], "RPBE": [1.39, 1.39, 1.7, 4.1, 5.8], "log10_prefactor": 16.3}, {"step": "CH* → C* + H*", "rev-vdW-DF2": [0.91, 1.78, -4.4, -1.2, 0.9], "r²SCAN+rVV10": [0.86, 1.88, -5.4, -2.1, 0.2], "optB88-vdW": [0.91, 1.8, -4.6, -1.4, 0.8], "RPBE": [0.96, 1.86, -5.2, -1.9, 0.4], "bonds_at_the_saddle": "C–H 1.75 Å", "log10_prefactor": 14.4}, {"step": "CH2CHCH2* + H* → CH3CHCH2*", "rev-vdW-DF2": [-0.42, 0.43, 8.5, 9.3, 9.9], "r²SCAN+rVV10": [-0.21, 0.56, 7.2, 8.2, 9.0], "optB88-vdW": [-0.59, 0.44, 8.4, 9.2, 9.8], "RPBE": [-0.62, 0.4, 8.9, 9.6, 10.2], "bonds_at_the_saddle": "C–H 1.52 Å", "log10_prefactor": 13.1}, {"step": "CH3CHCH2* → CH3CHCH2(g)", "rev-vdW-DF2": [1.36, 1.36, 4.1, 6.5, 8.1], "r²SCAN+rVV10": [1.53, 1.53, 2.3, 5.0, 6.8], "optB88-vdW": [1.45, 1.45, 3.2, 5.7, 7.5], "RPBE": [0.61, 0.61, 12.1, 13.1, 13.1], "log10_prefactor": 18.4}, {"step": "2 C* → C2*", "times": "1/2", "rev-vdW-DF2": [-0.64, 0.95, 3.5, 5.2, 6.4], "r²SCAN+rVV10": [-0.49, 1.35, -0.8, 1.7, 3.5], "optB88-vdW": [-0.66, 4.1, 5.7, 6.9], "RPBE": [-0.55, 1.14, 1.5, 3.6, 5.0], "bonds_at_the_saddle": "C–C 2.17 Å", "log10_prefactor": 13.6}, {"step": "Co* → Co(s)", "reaction_energy_eV": {"rev-vdW-DF2": 1.18, "r²SCAN+rVV10": 1.08, "optB88-vdW": 1.07, "RPBE": 1.26}}, {"step": "1/2 Co(s) + Si* → 1/2 CoSi2(s)", "times": "2", "reaction_energy_eV": {"rev-vdW-DF2": -0.68, "r²SCAN+rVV10": -0.55, "optB88-vdW": -0.61, "RPBE": -0.56}}]}, {"dose": "SiH4", "sum": "2 SiH4(g) + 1/2 C2* → 7/2 H2(g) + CH* + 2 Si*", "steps": [{"step": "SiH4(g) → SiH3* + H*", "times": "2", "note": "No minimum was found for SiH4*, whose pieces stand for it.", "rev-vdW-DF2": [-1.28, 0.0, 5.2, 5.1, 5.1], "r²SCAN+rVV10": [-1.64, 0.0, 5.2, 5.1, 5.1], "optB88-vdW": [-1.17, 0.0, 5.2, 5.1, 5.1], "RPBE": [-0.72, 0.0, 5.2, 5.1, 5.1]}, {"step": "C2* → 2 C*", "times": "1/2", "rev-vdW-DF2": [0.64, 1.59, -3.5, -0.6, 1.4], "r²SCAN+rVV10": [0.49, 1.84, -6.2, -2.8, -0.5], "optB88-vdW": [0.66, 1.55, -3.1, -0.3, 1.7], "RPBE": [0.55, 1.69, -4.5, -1.5, 0.7], "bonds_at_the_saddle": "C–C 2.17 Å", "log10_prefactor": 13.3}, {"step": "SiH3* → SiH2* + H*", "times": "2", "rev-vdW-DF2": [0.03, 0.17, 11.9, 12.2, 12.4], "r²SCAN+rVV10": [-0.13, 0.16, 12.1, 12.3, 12.5], "optB88-vdW": [0.15, 0.2, 11.6, 11.9, 12.2], "RPBE": [0.06, 0.19, 11.7, 12.0, 12.3], "bonds_at_the_saddle": "Si–H 2.33 Å", "log10_prefactor": 13.7}, {"step": "SiH2* → SiH* + H*", "times": "2", "rev-vdW-DF2": [-0.36, 0.02, 12.9, 12.9, 12.9], "r²SCAN+rVV10": [-0.53, 0.0, 13.0, 13.1, 13.1], "optB88-vdW": [-0.28, 0.09, 12.2, 12.3, 12.4], "RPBE": [-0.4, 0.0, 13.0, 13.1, 13.1], "bonds_at_the_saddle": "Si–H 2.02 Å", "log10_prefactor": 13.1}, {"step": "SiH* → Si* + H*", "times": "2", "rev-vdW-DF2": [0.36, 0.63, 7.0, 8.1, 8.9], "r²SCAN+rVV10": [0.41, 0.77, 5.5, 6.9, 7.9], "optB88-vdW": [0.27, 0.56, 7.8, 8.8, 9.5], "RPBE": [0.41, 0.68, 6.4, 7.7, 8.5], "bonds_at_the_saddle": "Si–H 2.20 Å", "log10_prefactor": 13.7}, {"step": "C* + H* → CH*", "rev-vdW-DF2": [-0.91, 0.87, 4.3, 5.9, 7.0], "r²SCAN+rVV10": [-0.86, 1.02, 2.8, 4.7, 6.0], "optB88-vdW": [-0.91, 4.2, 5.8, 6.9], "RPBE": [-0.96, 0.9, 4.0, 5.7, 6.8], "bonds_at_the_saddle": "C–H 1.75 Å", "log10_prefactor": 13.6}, {"step": "2 H* → H2*", "times": "7/2", "rev-vdW-DF2": [0.13, 0.34, 10.7, 11.4, 11.8], "r²SCAN+rVV10": [0.29, 0.49, 9.2, 10.1, 10.7], "optB88-vdW": [0.09, 0.34, 10.7, 11.4, 11.8], "RPBE": [0.07, 0.31, 11.1, 11.7, 12.1], "bonds_at_the_saddle": "H–H 1.38 Å", "log10_prefactor": 14.4}, {"step": "H2* → H2(g)", "times": "7/2", "rev-vdW-DF2": [0.39, 0.39, 11.3, 11.8, 12.2], "r²SCAN+rVV10": [0.52, 0.52, 9.9, 10.7, 11.2], "optB88-vdW": [0.36, 0.36, 11.6, 12.1, 12.4], "RPBE": [0.22, 0.22, 13.0, 13.1, 13.1], "log10_prefactor": 15.3}]}]}, "competing_reactions": {"fastest_steps_of_each_reactant_and_ligand": {"Co(CH2CHCH2)(CO)3*": [{"step": "Co(CH2CHCH2)(CO)3* → Co(CH2CHCH2)(CO)3(g)", "rev-vdW-DF2": [0.53, 0.53, 12.1, 12.9, 13.1], "r²SCAN+rVV10": [0.64, 0.64, 10.9, 11.9, 12.6], "optB88-vdW": [0.67, 0.67, 10.6, 11.6, 12.4], "RPBE": [-0.31, 0.0, 13.0, 13.1, 13.1], "log10_prefactor": 17.6}, {"step": "Co(CH2CHCH2)(CO)3* → Co(CO)3* + CH2CHCH2*", "values": "as above"}, {"step": "Co(CH2CHCH2)(CO)3* → Co(CH2CHCH)(CO)3* + H*", "rev-vdW-DF2": [-1.52, 0.1, 11.2, 11.1, 11.0], "r²SCAN+rVV10": [-2.07, 0.0, 13.0, 13.1, 13.0], "optB88-vdW": [-1.25, 0.36, 8.4, 8.8, 9.1], "RPBE": [-0.62, 1.09, 0.7, 2.4, 3.7], "bonds_at_the_saddle": "C–H 1.69 Å", "log10_prefactor": 12.0}], "CH2CHCH2*": [{"step": "CH2CHCH2* → CH2CHCH* + H*", "rev-vdW-DF2": [-0.18, 0.66, 6.3, 7.4, 8.2], "r²SCAN+rVV10": [-0.31, 0.62, 6.8, 7.8, 8.5], "optB88-vdW": [-0.17, 0.7, 5.9, 7.0, 7.9], "RPBE": [-0.08, 0.73, 5.6, 6.8, 7.7], "bonds_at_the_saddle": "C–H 1.18 Å", "log10_prefactor": 13.2}], "CO*": [{"step": "CO* → CO(g)", "values": "as above"}, {"step": "CO* → C* + O*", "rev-vdW-DF2": [-0.12, 2.06, -9.5, -5.8, -3.2], "r²SCAN+rVV10": [-0.36, 2.14, -10.3, -6.5, -3.8], "optB88-vdW": [-0.15, 2.07, -9.5, -5.8, -3.2], "RPBE": [0.16, 2.39, -13.0, -8.6, -5.6], "bonds_at_the_saddle": "C–O 1.78 Å", "log10_prefactor": 12.4}]}, "the_precursor_alone": {"about": "One dose and purge of the precursor on the clean face at 400 °C, in rev-vdW-DF2's simulation.", "gases_given_off_less_taken_up_per_nm2": {"CO(g)": 11, "H2(g)": 3.6, "Co(CH2CHCH2)(CO)3(g)": -3.6, "C2H2(g)": 0.0073}, "left_on_each_nm2": {"Si*": 5.1, "Co*": 4.0, "CHCHCH*": 3.6}, "one_of_its_routes": "Co(CH2CHCH2)(CO)3(g) → Co* + CHCHCH* + 3 CO(g) + H2(g)", "steps": [{"step": "Co(CH2CHCH2)(CO)3(g) → Co(CH2CHCH2)(CO)3*", "values": "as above"}, {"step": "Co(CH2CHCH2)(CO)3* → Co(CO)3* + CH2CHCH2*", "values": "as above"}, {"step": "Co(CO)3* → Co(CO)2* + CO*", "values": "as above"}, {"step": "Co(CO)2* → Co(CO)* + CO*", "values": "as above"}, {"step": "CH2CHCH2* → CH2CHCH* + H*", "values": "as above"}, {"step": "CH2CHCH* → CHCHCH* + H*", "rev-vdW-DF2": [-0.37, 5.2, 6.7, 7.7], "r²SCAN+rVV10": [-0.55, 0.87, 5.4, 6.8, 7.8], "optB88-vdW": [-0.32, 0.97, 4.4, 6.0, 7.1], "RPBE": [-0.28, 0.92, 4.9, 6.4, 7.5], "bonds_at_the_saddle": "C–H 1.77 Å", "log10_prefactor": 14.5}, {"step": "Co(CO)* → Co* + CO*", "values": "as above"}, {"step": "CO* → CO(g)", "times": "3", "values": "as above"}, {"step": "2 H* → H2*", "values": "as above"}, {"step": "H2* → H2(g)", "values": "as above"}]}, "by_thermodynamics": {"about": "Each reactant's most favourable overall reaction by itself or with the film, whatever its rate, among the calculated solids and this network's gases, by rev-vdW-DF2's free energy at 300 °C.", "Co(CH2CHCH2)(CO)3": {"reaction": "17/2 CoSi2(s) + Co(CH2CHCH2)(CO)3(g) → 19/2 CoSi(s) + 3/2 SiO2(s) + 6 SiC(s) + 5/2 H2(g)", "electronic energy, and free energy at 200, 300 and 400 °C with each gas at 1 bar, in eV": {"rev-vdW-DF2": [-11.69, -11.76, -11.69, -11.6], "r²SCAN+rVV10": [-12.51, -12.58, -12.5, -12.42], "optB88-vdW": [-12.02, -12.09, -12.01, -11.93], "RPBE": [-8.55, -8.62, -8.55, -8.46]}, "agreement": "The functionals agree on the sign at 300 °C, where they differ by up to 3.95 eV, or 35% of its mean size."}, "SiH4": {"reaction": "SiH4(g) → Si(s) + 2 H2(g)", "electronic energy, and free energy at 200, 300 and 400 °C with each gas at 1 bar, in eV": {"rev-vdW-DF2": [-0.24, -0.74, -0.84, -0.94], "r²SCAN+rVV10": [-0.18, -0.69, -0.78, -0.88], "optB88-vdW": [-0.2, -0.7, -0.8, -0.9], "RPBE": [0.0, -0.51, -0.6, -0.7]}, "agreement": "The functionals agree on the sign at 300 °C, where they differ by up to 0.24 eV, or 32% of its mean size."}}, "decomposition_in_the_gas": {"method": "Single points in Gaussian bases in our DFT code, on PBE0-D3(BJ) structures, for the single steps that a search with the learned potential OrbMol-v2 found likeliest. Saddles have transition-state theory's rates, and bonds that break without one a ceiling, from rejoining at every collision. The rates are for 10 Pa of the vapour in 100 Pa of N2, and are forward ones alone, so less is lost where the products rejoin. Surfaces, chains and routes of several steps aren't counted, and can be far faster. Against 5 measured rates of silanes' and aluminium alkyls' eliminations at high pressure, the rates were off by a mean factor of 18.1 in ωB97M-V, 19.8 in PBE0-D3(BJ) and 86.0 in r²SCAN-D4. As free-energy barriers, in ωB97M-V, 8 differences between them of over 0.2 eV (0.68 on average) were 29% off, and 100% had the right sign. So ωB97M-V missed our pass mark (tenfold, with differences under 50% off and 85% right in sign). No transition metal's rate was checked, nor the slowing at low pressure. These rates aren't in the simulation.", "Co(CH2CHCH2)(CO)3": {"fastest_at_400_°C": "Co(CH2CHCH2)(CO)3 → Co(CH2CHCH2)(CO)2 + CO", "log10 of a ceiling on the calculated channels' forward rate per second at 200, 300 and 400 °C": {"ωB97M-V": [5.6, 6.3, 6.6], "PBE0-D3(BJ)": [4.8, 5.8, 6.3], "r²SCAN-D4": [3.1, 4.9, 5.8], "ωB97M(2)": [0.8, 3.6, 5.1], "CCSD(T)": [4.6, 5.7, 6.3]}}, "SiH4": {"fastest_at_400_°C": "SiH4 → SiH2 + H2", "doubts": ["This molecule is one of the check's. At 837 °C and high pressure, ωB97M-V's rate for single molecules is 7.4 times too slow."], "log10 of the calculated channels' forward rate per second at 200, 300 and 400 °C": {"ωB97M-V": [-13.9, -9.4, -6.3], "PBE0-D3(BJ)": [-14.8, -10.2, -6.9], "r²SCAN-D4": [-15.2, -10.5, -7.2], "ωB97M(2)": [-14.9, -10.2, -7.0], "CCSD(T)": [-14.4, -9.8, -6.7]}}}}, "simulated_growth": {"about": "Simulated every 25 °C. Growth is the metal's atoms a nm² in the last cycle, and counts from 0.15. It's unlimited, as in chemical vapour deposition, if it's over 30 or if a dose of the precursor by itself still deposits over a quarter as much after 200 to 1,900 s of it, on the shared steps, which lack any traps or routes that this cycle's add. That deposit may then still be changing, by tenfold or more. What one reactant deposits otherwise is named at about that share, and etching is a net loss of the metal. Such rates assume an endless supply of gas. Self-limited growth needn't be saturated, since the cycle may clear the residues that stop a reactant by itself. A window is where growth is self-limited, the metal's share of the deposit is within 9 at.% of the film's, the precursor doesn't go on depositing with its residues, and no foreign solid is named. One is named only if it's favoured at the end of every dose (in unlimited growth, of the precursor's), among the elements and the incomplete set of compounds, nearly all binary, that were calculated. The face also has to hold over one atom a nm² of each of its foreign elements, even if only in whole ligands, so a solid may be favoured within a window too. Of several, the one that gains most for each of its atoms is named, though another may be more stable. All four functionals put every checked deposition from a halide, a carbonyl or RuO4 too far uphill, by about half of its enthalpy's mean size, so a lack of growth, or etching, may be false even where they agree.", "doubt": "The precursor's carbon has no sink in the model's main runs, so any that stays shuts the face, and limits the growth by assumption. A lack of deposition by the precursor alone, or a window's upper end, is therefore no sign that it's stable. In the other limit, if its carbon can also become graphite with no barrier, which may be too easy, the precursor alone first goes on depositing at 475 °C in rev-vdW-DF2. Only bare C atoms and chains become graphite, so any other fragments can jam the face, and delay that by over 100 K.", "rev-vdW-DF2": {"outcomes": {"50 °C": "no growth of CoSi2", "75 °C": "no growth of CoSi2, with solid SiC favoured", "100 to 650 °C": "no growth of CoSi2, with solid C favoured"}, "°C": [100, 150, 200, 250, 300, 350, 400], "Co in a cycle": [0.014, 0, 0, 0, 0, 0, 0.0085], "Si in a cycle": [0.028, 0, 0, 0, 0, 0, 0.017], "Co from the precursor alone, with no sink for its carbon": [0, 0, 0, 0, 0, 0, 0], "Co from the precursor alone, if its residues can form solids, and its carbon graphite, with no barrier": [0, 0, 0, 0, 0, 0, 0], "still_changing_in_the_last_cycle": "50, 100 and 425 to 475 °C", "earlier_cycles_that_did_grow_where_the_last_doesn't,_if_ten_or_more": {"125 °C": 17, "250 °C": 11, "275 °C": 10}, "C left in broken ligands by its first dose": [3.6, 4.2, 6.7, 10, 10, 11, 11], "at_400_°C_where_the_cycles_give_no_growth": {"left_on_each_nm2": {"Si*": 15, "CHCHCH*": 4.4, "C2*": 0.71}, "most_limiting_step": "None was confirmed. Making CHCHCH* → C2H2* + CH* ten times faster both ways raises the growth a few cycles later from 0.0084 to 0.15, the most of 21 tried that pile up no residue, but that gain fades. Over the last 20 of 200 more cycles the mean growth is 0.0073 with that haste, and 0.0068 without. No other step was followed so long."}}, "r²SCAN+rVV10": {"outcomes": {"50 to 75 °C": "no growth of CoSi2", "100 to 150 °C": "no growth of CoSi2, with solid SiC favoured", "175 to 375 °C": "no growth of CoSi2, with solid C favoured", "400 to 450 °C": "no growth of CoSi2, with solid SiC favoured", "475 to 500 °C": "no growth of CoSi2, with solid C favoured", "525 to 650 °C": "no growth of CoSi2, with solid SiC favoured"}, "°C": [100, 150, 200, 250, 300, 350, 400], "Co in a cycle": [0, 0, 0, 0, 0, 0, 0], "Si in a cycle": [0, 0, 0, 0, 0, 0, 0], "Co from the precursor alone, with no sink for its carbon": [0, 0, 0, 0, 0, 0, 0], "Co from the precursor alone, if its residues can form solids, and its carbon graphite, with no barrier": [0, 0, 0, 0, 0, 0, 0], "still_changing_in_the_last_cycle": "75 and 500 to 525 °C", "C left in broken ligands by its first dose": [6.5, 8.2, 11, 14, 15, 15, 15], "at_400_°C_where_the_cycles_give_no_growth": {"left_on_each_nm2": {"Si*": 15, "CHCHCH*": 5.0}}}, "optB88-vdW": {"outcomes": {"50 to 100 °C": "no growth of CoSi2, with solid SiC favoured", "125 to 650 °C": "no growth of CoSi2, with solid C favoured"}, "°C": [100, 150, 200, 250, 300, 350, 400], "Co in a cycle": [0, 0, 0, 0, 0, 0, 0.027], "Si in a cycle": [0, 0, 0, 0, 0, 0, 0.054], "Co from the precursor alone, with no sink for its carbon": [0.0089, 0.013, 0, 0, 0, 0, 0], "Co from the precursor alone, if its residues can form solids, and its carbon graphite, with no barrier": [0.0089, 0.013, 0, 0, 0, 0, 0], "still_changing_in_the_last_cycle": "50 to 100 and 400 to 450 °C", "C left in broken ligands by its first dose": [3.4, 5.3, 9.8, 10, 10, 10, 11], "at_400_°C_where_the_cycles_give_no_growth": {"left_on_each_nm2": {"Si*": 15, "CHCHCH*": 3.8, "C2*": 1.6}, "most_limiting_step": "None was confirmed. Making CHCHCH* → C2H2* + CH* ten times faster both ways raises the growth a few cycles later from 0.026 to 0.25, the most of 23 tried that pile up no residue, but that gain fades. Over the last 20 of 200 more cycles the mean growth is 0.002 with that haste, and 0.014 without. No other step was followed so long."}}, "RPBE": {"outcomes": {"50 to 475 °C": "no growth of CoSi2", "500 to 650 °C": "no growth of CoSi2, with solid C favoured"}, "°C": [100, 150, 200, 250, 300, 350, 400], "Co in a cycle": [0, 0, 0, 0, 0, 0, 0], "Si in a cycle": [0.0081, 0, 0, 0, 0, 0, 0.0083], "Co from the precursor alone, with no sink for its carbon": [0, 0, 0, 0, 0, 0, 0], "Co from the precursor alone, if its residues can form solids, and its carbon graphite, with no barrier": [0, 0, 0, 0, 0, 0, 0], "still_changing_in_the_last_cycle": "100 to 125 and 575 to 600 °C", "C left in broken ligands by its first dose": [0, 0, 0, 0, 0, 0.008, 0.014], "at_400_°C_where_the_cycles_give_no_growth": {"left_on_each_nm2": {"Si*": 15, "C2*": 0.19}, "most_limiting_step": "The face is still slowly filling with C, of which the doses remove less than they bring."}}, "rev-vdW-DF2, if every adsorbate crowds every other": {"50 °C": "no growth of CoSi2", "75 to 425 °C": "no growth of CoSi2, with solid C favoured", "450 to 475 °C": "no growth of CoSi2", "500 to 650 °C": "no growth of CoSi2; the precursor by itself deposits more if its residues can form Co3C (which is unstable to its elements at 300 °C, and so stands for an impure film)"}}, "one_simulated_cycle": {"about": "Cycle 100 of rev-vdW-DF2's simulation at 400 °C, on each nm². Only the largest amounts are given.", "doses": [{"dose": "Co(CH2CHCH2)(CO)3", "gases_given_off_less_taken_up": {"CO(g)": 0.025, "H2(g)": 0.01, "Co(CH2CHCH2)(CO)3(g)": -0.0085}, "left_after_its_purge": {"Si*": 15, "CHCHCH*": 4.4, "C2*": 0.7}, "change_in_solids": {}}, {"dose": "SiH4", "gases_given_off_less_taken_up": {"H2(g)": 0.039, "SiH4(g)": -0.017, "C2H2(g)": 0.0097}, "left_after_its_purge": {"Si*": 15, "CHCHCH*": 4.4, "C2*": 0.71}, "change_in_solids": {}}]}, "simulated_window_up_to_400_°C": {"rev-vdW-DF2": "none", "r²SCAN+rVV10": "none", "optB88-vdW": "none", "RPBE": "none", "agreement": "No functional has one.", "rev-vdW-DF2, if every adsorbate crowds every other": "none"}}